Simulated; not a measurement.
{"formula": "Al2GeSe", "space_group": "I-42d", "property": "Bader charges", "method": {"name": "r²SCAN, with Bader's analysis of the density", "program": "our DFT code", "known_error": "In our tests on over 100 crystals, our DFT code's and VASP's mean charges of an element differed by 0.01 e in the median, and by about 0.3 e at most, in perchlorates, where our DFT code's match a calculation with all the electrons."}, "notes": ["A Bader charge is not an oxidation state: in a salt it's usually smaller, and in an alloy it also counts how the atoms share the space.", "Our own script averages the atoms' charges, and gives any maximum of the density on a bond between two like atoms of a non-metal or metalloid to those atoms.", "The remaining notes are on the crystal's structure and ground state.", "The gap in r²SCAN is typically 20 to 30% too narrow, by our tests."], "values": {"mean_charges_e": {"Al": 1.95, "Ge": -2.29, "Se": -1.6}, "mean_basin_volumes_Å3": {"Al": 8.7, "Ge": 40.3, "Se": 37.0}}, "structure": {"cell": {"a": 5.723, "c": 11.576}, "sites": [["Al", "8d", 0.2316, 0.25, 0.125], ["Ge", "4a", 0, 0, 0], ["Se", "4b", 0, 0, 0.5]], "relaxed_in": "r²SCAN", "starting_structure": "a calculated one from the Alexandria database"}, "ground_state": {"method": "r²SCAN", "program": "our DFT code", "energy_above_hull_meV_per_atom": 13, "magnetic_order": "none"}, "run_times": {"this_property": ["Our DFT code, r²SCAN single point with Bader charges (8 atoms, 200 k-points): 17 s on 4 vCPUs (Intel Xeon)."]}}